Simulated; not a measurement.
{"formula": "HfTi4Bi", "space_group": "C2/m", "property": "magnetic ground state among collinear orders", "method": {"name": "r²SCAN", "program": "dft", "known_error": "On metals with no moment on V to Ni or in an f shell in our tests, it told rightly whether a magnet has a net moment or is an antiferromagnet in 4 of 7, gave moments to 7 of 18 that have no magnetic order, and made weak magnets' moments several times too large. Its competing phases and elements may have used any of our builds. Put on one zero, their energies agreed within 0.13 meV per atom in nine of ten, but about one magnetic run in fifty ended in another state."}, "notes": ["The moments are spins alone, and a site's is that within a sphere whose radius is about 0.4 of its atom's shortest bond.", "A label such as Ti1 counts that element's sites, in the structure's order.", "The values with spin–orbit coupling rest on a further run, with no atom moved and the spins started along c. All the others leave it out.", "r²SCAN can give a metal moments that are too large, or that the real one lacks, and can choose the wrong order."], "caution": "Some of these results are doubtful; see the notes after them.", "values": {"magnetic_order": "antiferromagnetic", "kind_of_order_is_decided_in_this_method": true, "net_moment_μB_per_formula_unit": 0.0, "site_moments_μB": {"Ti1": [0.74, -0.74], "Ti2": [0.83, -0.83]}, "with_spin_orbit": {"sizes_of_spin_moments_μB": {"Ti": 0.78}}, "without_it_on_the_same_k_points": {"sizes_of_spin_moments_μB": {"Ti": 0.78}}, "list_of_orders": [{"order": "the ground state's order (spins opposed in half of the Ti1–Ti1 pairs at 2.77 Å, half of the Ti1–Ti2 pairs at 2.88 Å, all at 3.27 Å and none of the Ti2–Ti2 pairs at 4.59 Å)", "energy_meV_per_magnetic_atom": -9.7}, {"order": "spins opposed in none of the Ti1–Ti1 pairs at 2.77 Å, all of the Ti1–Ti2 pairs at 2.88 Å, all at 3.27 Å and none of the Ti2–Ti2 pairs at 4.59 Å (0.4 μB on Ti)", "energy_meV_per_magnetic_atom": 0}, {"order": "spins opposed in none of the Ti1–Ti1 pairs at 2.77 Å, all of the Ti1–Ti2 pairs at 2.88 Å, all at 3.27 Å and none of the Ti2–Ti2 pairs at 4.59 Å (0.2 to 0.6 μB on Ti)", "energy_meV_per_magnetic_atom": 0.0}, {"order": "spins opposed in all of the Ti1–Ti1 pairs at 2.77 Å, all of the Ti1–Ti2 pairs at 2.88 Å, all at 3.27 Å and none of the Ti2–Ti2 pairs at 4.59 Å (0.3 μB on Ti)", "energy_meV_per_magnetic_atom": 7.7}]}, "structure": {"cell": {"a": 10.162, "b": 3.741, "c": 6.431, "beta": 108.57}, "sites": [["Hf", "2a", 0, 0, 0], ["Ti", "4i", 0.3256, 0, 0.1569], ["Ti", "4i", 0.3248, 0, 0.6662], ["Bi", "2c", 0, 0, 0.5]], "relaxed_in": "r²SCAN", "starting_structure": "a calculated one from the Alexandria database"}, "ground_state": {"method": "r²SCAN", "program": "dft", "energy_above_hull_meV_per_atom": 9}, "notes_on_the_results": {"notes": ["By their coarse meshes of k-points, the list's energies can be several meV off.", "Spins are opposed in half of the Ti1–Ti1 pairs at 2.82 Å and in half of the Ti1–Ti2 pairs at 2.87 Å.", "This is the lowest state found from 27 collinear starts. The list's distances and energies, per Ti, are from rougher runs with fewer k-points, on the structure relaxed from parallel spins. With the two compared states relaxed and with the full k-points, this state lies 14.9 meV per Ti below the state that parallel spins led to. Some spins of a parallel start turned over by themselves, so there is no relaxed parallel state to compare with. The list leaves out further states, from +3.4 up.", "In its magnetic order, a distortion strains the crystal by up to 0.5%, which is averaged out in the structure that is given."]}}